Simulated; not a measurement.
{"formula": "Ce2Mg17Ru4", "space_group": "I-42m", "property": "Bader charges", "method": {"name": "r²SCAN, with Bader's analysis of the density", "program": "our DFT code", "known_error": "In our tests on over 100 crystals, our DFT code's and VASP's mean charges of an element differed by 0.01 e in the median, and by about 0.3 e at most, in perchlorates, where our DFT code's match a calculation with all the electrons."}, "notes": ["Sites are numbered by element in the order of the structure's list, and are given only where an element's atoms differ by 0.05 e or more.", "A Bader charge is not an oxidation state: in a salt it's usually smaller, and in an alloy it also counts how the atoms share the space.", "Our own script averages the atoms' charges, and gives any maximum of the density on a bond between two like atoms of a non-metal or metalloid to those atoms.", "Electrons between the atoms, as in an electride, count as an atom's unless the density has a maximum there.", "The remaining notes are on the crystal's structure and ground state.", "r²SCAN leaves the 4f electron of trivalent Ce at the Fermi level, which can make an insulator a metal. A partly filled 4f shell has several states in r²SCAN, and a calculation can end in one that is up to 0.1 eV per atom above the lowest."], "values": {"mean_charges_e": {"Ce": 0.79, "Mg": 1.13, "Ru": -5.2}, "charges_of_unlike_sites_e": {"Mg1": -0.06, "Mg2": 1.13, "Mg3": 1.2, "Mg4": 1.24}, "mean_basin_volumes_Å3": {"Ce": 22.5, "Mg": 11.3, "Ru": 61.9}}, "structure": {"cell": {"a": 9.832, "c": 10.036}, "sites": [["Ce", "4e", 0, 0, 0.3545], ["Mg", "2a", 0, 0, 0], ["Mg", "8g", 0.3264, 0, 0.5], ["Mg", "8i", 0.2163, 0.2163, 0.0691], ["Mg", "16j", 0.0538, 0.2973, 0.8106], ["Ru", "8i", 0.1627, 0.1627, 0.3353]], "relaxed_in": "r²SCAN", "starting_structure": "a calculated one from the Materials Project"}, "ground_state": {"method": "r²SCAN", "program": "our DFT code", "energy_above_hull_meV_per_atom": 0, "magnetic_order": "none"}, "run_times": {"this_property": ["Our DFT code, r²SCAN single point with Bader charges (23 atoms, 192 k-points): 45 s on 16 vCPUs (AMD EPYC)."]}}